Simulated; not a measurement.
{"formula": "LaRh3Bi", "space_group": "Imma", "property": "Bader charges", "method": {"name": "r²SCAN, with Bader's analysis of the density", "program": "our DFT code", "known_error": "In our tests on over 100 crystals, our DFT code's and VASP's mean charges of an element differed by 0.01 e in the median, and by about 0.3 e at most, in perchlorates, where our DFT code's match a calculation with all the electrons."}, "notes": ["Sites are numbered by element in the order of the structure's list, and are given only where an element's atoms differ by 0.05 e or more.", "A Bader charge is not an oxidation state: in a salt it's usually smaller, and in an alloy it also counts how the atoms share the space.", "Our own script averages the atoms' charges, and gives any maximum of the density on a bond between two like atoms of a non-metal or metalloid to those atoms.", "Electrons between the atoms, as in an electride, count as an atom's unless the density has a maximum there.", "The values leave out spin–orbit coupling."], "values": {"mean_charges_e": {"La": 1.45, "Rh": -0.51, "Bi": 0.08}, "charges_of_unlike_sites_e": {"Rh1": -0.43, "Rh2": -0.55}, "mean_basin_volumes_Å3": {"La": 20.5, "Rh": 18.9, "Bi": 23.1}}, "structure": {"cell": {"a": 5.714, "b": 7.771, "c": 9.028}, "sites": [["La", "4e", 0, 0.25, 0.4865], ["Rh", "4e", 0, 0.25, 0.7837], ["Rh", "8g", 0.25, 0.0535, 0.25], ["Bi", "4a", 0, 0, 0]], "relaxed_in": "r²SCAN", "starting_structure": "a calculated one from the Alexandria database"}, "ground_state": {"method": "r²SCAN", "program": "our DFT code", "energy_above_hull_meV_per_atom": 111, "magnetic_order": "none"}, "run_times": {"this_property": ["Our DFT code, r²SCAN single point with Bader charges (10 atoms, 500 k-points): 47 s on 4 vCPUs (Intel Xeon)."]}}